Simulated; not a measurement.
{"formula": "K3In3SnS8", "space_group": "R-3m", "property": "spin–orbit splittings at the band edges", "method": {"name": "r²SCAN with spin–orbit coupling", "program": "dft", "known_error": "In our tests on 11 semiconductors with no atom heavier than tellurium, r²SCAN's split-off energies were typically 5% under the measured ones (in Carrier and Wei, arXiv:cond-mat/0403409), while its gaps are usually too narrow, and its spin splittings have had only one test against measurement (Sakano et al., arXiv:1205.3005)."}, "notes": ["The bands, and so the gap, were made self-consistent with spin–orbit coupling, with no atom moved.", "The crystal has an inversion, which with time reversal keeps every level twofold, so no band's spins are split.", "Coordinates of k are in the reciprocal axes of the conventional cell.", "The remaining notes are on the crystal's structure and ground state.", "The gap in r²SCAN+rVV10 is typically 20 to 30% too narrow, by our tests."], "values": {"r²SCAN_gap_without_the_coupling_eV": 1.78, "r²SCAN_gap_with_the_coupling_eV": 1.79, "valence_top_at": "near k = (0.33, 0, 0.58)", "conduction_bottom_at": "Γ", "valence_spin_splitting_meV": 0, "valence_spin_splitting_coefficient_α_eV_Å": 0, "conduction_spin_splitting_meV": 0, "conduction_spin_splitting_coefficient_α_eV_Å": 0}, "structure": {"cell": {"a": 7.618, "c": 22.252}, "sites": [["K", "9d", 0.5, 0, 0.5], ["In", "9e", 0.5, 0, 0], ["Sn", "3a", 0, 0, 0], ["S", "6c", 0, 0, 0.2686], ["S", "18h", 0.1635, 0.8365, 0.0646]], "relaxed_in": "r²SCAN+rVV10", "starting_structure": "a calculated one from the Alexandria database"}, "ground_state": {"method": "r²SCAN+rVV10", "program": "dft", "energy_above_hull_meV_per_atom": 6, "magnetic_order": "none"}, "notes_on_the_results": {"notes": ["Without the coupling, neither edge is a threefold level that lies clear of the other bands, so no split-off energy is given."]}, "run_times": {"this_property": ["r²SCAN single point, 2 runs (15 atoms): 11 s (25 k-points) and 26 s (100 k-points) on 4 vCPUs (Intel Xeon).", "r²SCAN single point with band energies (15 atoms, 25 k-points, bands at 40 k-points): 11 s on 16 vCPUs (Intel Xeon).", "r²SCAN single point with band energies (15 atoms, 25 k-points, bands at 14 k-points): 15 s on 4 vCPUs (Intel Xeon).", "r²SCAN+SOC single point with band energies (15 atoms, 25 k-points, with a search for the band edges over many further k-points): 15 s on 16 vCPUs (Intel Xeon).", "Together these used 10 vCPU-minutes."]}}